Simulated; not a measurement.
{"material": "amorphous SiO₂/largely crystalline HfO₂ with an oxide layer of 50% Ra and 50% Zr", "family": "dipole layers between amorphous silica and largely crystalline hafnia", "design": {"dopant": "Zr", "codopant": "Ra", "share": 50}, "added_cations_1e14_per_cm2": {"Ra": 3.63, "Zr": 3.63}, "method": "Learned potentials made this structure. NEP89 quenched the two films, and PET-MAD relaxed them, and then, with every mass set to 25 u, melted the middle of the stack at 5000 K, held it at 3200 K for 4.5 ps, cooled it to 1400 K in 9 ps and then to 100 K, and relaxed it. r²SCAN at 500 eV (PAW, Γ point, dipole correction) then relaxed it for up to 12 steps, towards 0.12 eV/Å. Atoms tagged 0 stayed where the potentials put them, and those tagged 2 moved as one body. The undoped stacks' and crystalline oxides' values were calculated beforehand in the DFT code, with the same PAW files. A threshold shift is the vacuum step of a blank, which is the same stack with a layer of HfO₂, less this stack's.", "check_against_measurements": "This method missed its check: for six elements, differences between mean shifts were 0.32 V off, where 0.25 was allowed and predicting no change gives 0.44. That supports a large change's direction, and not its size. The other quantities are unchecked. No measured shift was compared for Ra. No measured shift was compared for Zr.", "limits": "There is no silicon channel, gate metal or fixed charge, and the layer was put at the interface by hand. The potentials have no explicit long-range electrostatics. PET-MAD's energies favour large dipoles more than r²SCAN's do, so it probably exaggerates differences between layers. The slab's free faces can set its gap. The melt's height is fixed by an assumed volume for each oxide, which the added thickness mostly repeats.", "note": "This is one small glass. Its step scatters from glass to glass by 0.6 to 1.2 V, depending on the layer, so only the mean of many is a prediction. A state's shares are as the DFT code divides it among the atoms, and another division would give other shares.", "zero_of_the_shifts": "The blank only adds HfO₂ to HfO₂, which should shift nothing, yet its vacuum step lies 0.26 ± 0.05 V from that of the stack with no layer, for an unknown cause. So the zero of these shifts is unsure by about that much, and those from the blank were mostly more negative than the measured ones.", "threshold_shift_of_all_cells_V": {"mean": -0.737, "standard_error": 0.071, "cells": 128, "mean_from_the_stack_with_no_layer": -0.472}, "r2SCAN": {"vacuum_step_hafnia_less_silica_eV": -1.671, "slab_gap_eV": 3.706, "highest_filled_state_shares": {"Si": 0.04, "O": 0.92, "Hf": 0.0, "Zr": 0.0, "Ra": 0.04}, "lowest_empty_state_shares": {"Si": 0.01, "O": 0.5, "Hf": 0.28, "Zr": 0.11, "Ra": 0.11}, "threshold_shift_V": 0.275, "largest_force_left_eV_per_angstrom": 0.283, "dopants": {"Ra": {"effective_coordination_number": 5.4, "oxygen_bond_angstrom": 2.81, "share_of_its_oxygens_on_Si": 0.46, "share_of_its_oxygens_on_Hf": 0.62}, "Zr": {"effective_coordination_number": 5.32, "oxygen_bond_angstrom": 2.077, "share_of_its_oxygens_on_Si": 0.39, "share_of_its_oxygens_on_Hf": 0.56}}, "Si_O_Si_bridges": 41, "oxygens_on_one_Si": 14, "O_O_bonds": 0}, "structure_from_the_learned_potentials": {"cell_angstrom": [10.5, 10.5, 30.0], "elements": "Si O O Si O O O O O O O O O O Si O O O O Si O Si O Si O O O Si O O Si O Si Si O O O O O Si O O Si Si Si Si Si O O O O O O Si Si O O O Si Si Si Si O O O O O O Si Si O O O O Hf O O Hf Hf O O Hf O O O O O Hf Hf O O Hf Hf O O Hf O O O O O Hf O O O Hf Hf Hf O O Hf O O O Hf O O O O O O O O Hf O Hf Hf Hf Hf O O O O O O O O Hf Hf Hf Hf O O O O O Zr O Zr Ra Ra O O O O O Ra Zr O O Zr Ra O O", "tags": "10011111001101001000000010101101100110010001010000011001001111001111100122122122222111111222112121112121222112121222112211221121211122121222111111111111111111111111", "positions_angstrom": [[5.557, 5.477, 10.136], [6.033, 1.217, 6.535], [3.886, 8.082, 8.851], [3.435, 2.294, 14.105], [1.866, 10.366, 11.178], [9.972, 9.656, 13.387], [0.133, 0.688, 9.285], [6.745, 4.46, 10.596], [4.447, 2.524, 8.262], [1.002, 2.716, 5.498], [2.586, 1.024, 13.475], [6.504, 1.832, 10.294], [8.086, 0.843, 8.221], [1.563, 7.548, 10.01], [3.244, 1.565, 8.791], [6.092, 9.52, 8.067], [3.282, 3.731, 13.276], [9.304, 9.105, 8.27], [6.905, 5.936, 6.264], [1.547, 9.244, 6.102], [5.449, 5.414, 8.514], [9.769, 4.477, 8.731], [0.288, 3.91, 7.631], [2.596, 6.413, 6.225], [4.367, 0.967, 11.696], [10.462, 9.365, 5.823], [8.662, 10.316, 10.683], [6.982, 0.121, 7.237], [7.219, 8.272, 15.925], [5.864, 6.915, 10.683], [2.14, 1.703, 6.113], [8.058, 2.749, 12.084], [6.16, 4.742, 15.906], [4.805, 9.402, 9.038], [7.857, 9.764, 6.169], [8.834, 3.338, 9.524], [3.864, 6.379, 13.126], [8.753, 5.523, 8.041], [1.642, 5.239, 5.627], [3.09, 0.095, 12.208], [5.622, 3.816, 6.362], [9.032, 7.354, 6.206], [8.516, 5.862, 6.477], [5.912, 0.634, 11.229], [4.952, 2.414, 6.711], [1.094, 1.157, 10.498], [9.152, 8.893, 6.634], [4.192, 6.049, 6.206], [2.104, 0.169, 5.561], [2.278, 7.878, 5.52], [9.487, 4.816, 5.616], [2.423, 2.038, 10.109], [4.215, 4.844, 10.934], [5.515, 5.344, 6.878], [2.284, 7.912, 8.602], [5.57, 9.707, 10.483], [2.138, 6.531, 7.78], [2.01, 1.713, 7.749], [9.155, 10.486, 9.148], [3.322, 5.061, 12.247], [0.828, 6.315, 10.784], [7.574, 3.094, 10.563], [3.814, 0.082, 8.629], [1.738, 9.137, 7.706], [0.168, 5.218, 9.842], [0.228, 1.827, 11.663], [4.376, 8.416, 14.735], [1.872, 7.706, 14.264], [3.361, 7.862, 13.629], [0.465, 4.179, 6.04], [3.65, 2.209, 5.764], [4.67, 10.189, 16.994], [7.31, 10.207, 24.435], [2.062, 3.196, 24.453], [4.842, 10.039, 19.158], [2.062, 10.2, 24.441], [4.506, 6.692, 24.502], [2.038, 8.645, 20.366], [5.935, 3.196, 22.961], [9.75, 3.199, 24.499], [7.31, 3.203, 24.429], [0.69, 10.201, 22.969], [9.751, 6.703, 24.493], [1.213, 5.054, 18.616], [0.675, 1.399, 18.35], [5.92, 10.31, 20.805], [6.35, 4.059, 14.451], [7.028, 2.238, 13.938], [4.993, 6.795, 19.305], [2.062, 6.703, 24.451], [4.506, 3.19, 24.497], [0.692, 3.202, 22.978], [2.027, 4.685, 20.35], [8.343, 3.02, 19.948], [10.075, 4.95, 22.683], [5.088, 1.629, 16.427], [2.098, 8.448, 22.489], [3.999, 8.333, 20.17], [0.787, 3.183, 20.853], [4.975, 1.728, 14.287], [7.346, 8.45, 22.484], [7.816, 5.051, 20.276], [10.073, 8.452, 22.677], [1.222, 6.673, 20.738], [2.101, 4.953, 22.496], [8.604, 8.451, 24.066], [3.354, 1.443, 24.074], [4.983, 3.51, 19.19], [1.156, 8.296, 18.646], [7.348, 4.958, 22.48], [1.581, 1.452, 20.048], [4.505, 10.193, 24.499], [6.383, 6.83, 20.8], [9.751, 10.201, 24.492], [8.601, 1.451, 24.063], [7.345, 1.451, 22.477], [5.274, 3.687, 16.961], [3.881, 5.224, 19.8], [10.074, 1.454, 22.679], [4.818, 1.444, 22.678], [7.672, 5.032, 16.418], [3.104, 2.372, 15.702], [4.824, 4.947, 22.686], [3.354, 8.442, 24.075], [5.376, 6.136, 15.852], [5.351, 8.183, 16.429], [8.602, 4.95, 24.066], [7.787, 8.412, 20.103], [5.936, 10.196, 22.967], [5.947, 3.144, 20.847], [6.932, 1.681, 15.937], [3.463, 9.038, 12.52], [2.098, 1.455, 22.489], [4.822, 8.444, 22.684], [1.817, 5.53, 11.847], [7.312, 6.702, 24.445], [5.67, 1.531, 18.679], [0.692, 6.701, 22.974], [5.941, 6.697, 22.972], [3.357, 4.944, 24.079], [7.326, 1.401, 20.419], [6.158, 8.486, 18.634], [2.918, 10.483, 19.332], [0.867, 10.204, 20.878], [9.013, 5.177, 18.68], [8.403, 10.327, 19.97], [8.558, 6.857, 16.464], [10.2, 7.021, 11.707], [10.377, 6.67, 18.954], [9.23, 2.903, 17.394], [6.833, 7.8, 12.677], [0.014, 6.644, 16.761], [6.83, 0.476, 12.593], [6.282, 5.118, 18.933], [3.094, 2.864, 19.603], [8.731, 7.901, 18.325], [2.425, 5.492, 16.338], [10.472, 7.805, 13.479], [3.958, 7.335, 17.644], [9.048, 6.959, 14.434], [9.231, 0.815, 12.456], [1.485, 10.043, 16.738], [8.964, 6.807, 20.61], [8.885, 1.645, 14.248]]}, "structure_after_r2SCAN": {"cell_angstrom": [10.5, 10.5, 30.0], "elements": "Si O O Si O O O O O O O O O O Si O O O O Si O Si O Si O O O Si O O Si O Si Si O O O O O Si O O Si Si Si Si Si O O O O O O Si Si O O O Si Si Si Si O O O O O O Si Si O O O O Hf O O Hf Hf O O Hf O O O O O Hf Hf O O Hf Hf O O Hf O O O O O Hf O O O Hf Hf Hf O O Hf O O O Hf O O O O O O O O Hf O Hf Hf Hf Hf O O O O O O O O Hf Hf Hf Hf O O O O O Zr O Zr Ra Ra O O O O O Ra Zr O O Zr Ra O O", "tags": "10011111001101001000000010101101100110010001010000011001001111001111100122122122222111111222112121112121222112121222112211221121211122121222111111111111111111111111", "positions_angstrom": [[5.638, 5.499, 10.116], [6.033, 1.217, 6.535], [3.886, 8.082, 8.851], [3.427, 2.324, 13.915], [1.822, 10.414, 11.029], [9.976, 9.676, 13.558], [0.081, 0.781, 9.23], [6.871, 4.513, 10.501], [4.447, 2.524, 8.262], [1.002, 2.716, 5.498], [2.598, 1.003, 13.354], [6.524, 1.878, 10.251], [8.086, 0.843, 8.221], [1.509, 7.586, 9.986], [3.244, 1.565, 8.791], [6.092, 9.52, 8.067], [3.258, 3.764, 13.147], [9.304, 9.105, 8.27], [6.905, 5.936, 6.264], [1.547, 9.244, 6.102], [5.449, 5.414, 8.514], [9.769, 4.477, 8.731], [0.288, 3.91, 7.631], [2.596, 6.413, 6.225], [4.344, 1.004, 11.574], [10.462, 9.365, 5.823], [8.701, 10.296, 10.69], [6.982, 0.121, 7.237], [7.21, 8.532, 15.712], [5.884, 6.946, 10.648], [2.14, 1.703, 6.113], [8.115, 2.784, 12.01], [6.113, 5.009, 15.528], [4.805, 9.402, 9.038], [7.857, 9.764, 6.169], [8.889, 3.284, 9.465], [3.872, 6.412, 12.986], [8.753, 5.523, 8.041], [1.642, 5.239, 5.627], [3.063, 0.096, 12.04], [5.622, 3.816, 6.362], [9.032, 7.354, 6.206], [8.516, 5.862, 6.477], [5.909, 0.686, 11.169], [4.952, 2.414, 6.711], [1.052, 1.232, 10.437], [9.152, 8.893, 6.634], [4.192, 6.049, 6.206], [2.104, 0.169, 5.561], [2.278, 7.878, 5.52], [9.487, 4.816, 5.616], [2.394, 2.109, 10.076], [4.358, 4.776, 10.893], [5.515, 5.344, 6.878], [2.284, 7.912, 8.602], [5.608, 9.742, 10.458], [2.138, 6.531, 7.78], [2.01, 1.713, 7.749], [9.154, 10.491, 9.142], [3.39, 5.076, 12.118], [0.828, 6.357, 10.823], [7.626, 3.117, 10.498], [3.814, 0.082, 8.629], [1.738, 9.137, 7.706], [0.025, 5.332, 9.879], [0.22, 1.819, 11.674], [4.518, 8.679, 14.345], [2.029, 7.774, 14.212], [3.428, 7.934, 13.412], [0.465, 4.179, 6.04], [3.65, 2.209, 5.764], [4.651, 10.506, 16.746], [7.416, 10.779, 24.06], [2.168, 3.768, 24.077], [4.894, 10.503, 18.872], [2.168, 10.773, 24.065], [4.611, 7.265, 24.126], [2.07, 9.261, 19.987], [6.04, 3.768, 22.586], [9.855, 3.772, 24.123], [7.415, 3.776, 24.053], [0.795, 10.774, 22.593], [9.857, 7.275, 24.117], [1.274, 5.711, 18.193], [0.749, 1.888, 17.918], [6.039, 10.828, 20.462], [6.209, 4.213, 14.118], [7.007, 2.386, 13.777], [5.034, 7.265, 19.043], [2.167, 7.275, 24.076], [4.611, 3.763, 24.121], [0.797, 3.774, 22.602], [2.046, 5.274, 19.943], [8.39, 3.605, 19.519], [10.18, 5.523, 22.308], [5.052, 1.962, 16.263], [2.204, 9.021, 22.113], [4.014, 8.829, 19.81], [0.861, 3.754, 20.475], [4.976, 1.834, 14.125], [7.452, 9.022, 22.108], [7.917, 5.619, 19.802], [10.178, 9.024, 22.302], [1.268, 7.262, 20.346], [2.207, 5.526, 22.12], [8.71, 9.023, 23.69], [3.46, 2.016, 23.698], [4.991, 4.029, 18.853], [1.22, 8.919, 18.251], [7.454, 5.531, 22.104], [1.606, 2.015, 19.601], [4.61, 10.766, 24.124], [6.525, 7.341, 20.438], [9.857, 10.773, 24.116], [8.707, 2.023, 23.687], [7.45, 2.024, 22.102], [5.128, 4.085, 16.635], [3.98, 5.702, 19.674], [10.179, 2.026, 22.303], [4.924, 2.016, 22.302], [7.616, 5.166, 16.061], [3.043, 2.467, 15.497], [4.929, 5.519, 22.311], [3.459, 9.015, 23.699], [5.394, 6.433, 15.458], [5.336, 8.512, 16.11], [8.707, 5.523, 23.69], [7.874, 8.97, 19.68], [6.041, 10.769, 22.591], [6.0, 3.652, 20.484], [6.904, 2.064, 15.812], [3.393, 9.018, 12.212], [2.204, 2.028, 22.114], [4.927, 9.017, 22.308], [1.91, 5.428, 11.621], [7.417, 7.274, 24.07], [5.651, 2.004, 18.386], [0.798, 7.274, 22.599], [6.046, 7.269, 22.596], [3.462, 5.516, 23.704], [7.382, 1.97, 20.044], [6.194, 8.938, 18.335], [3.02, 11.06, 19.141], [0.88, 10.794, 20.51], [9.007, 5.86, 18.073], [8.457, 10.908, 19.563], [8.459, 7.067, 16.25], [10.45, 7.045, 12.002], [10.486, 7.318, 18.506], [9.214, 3.226, 16.926], [6.992, 8.019, 12.519], [-0.014, 7.392, 16.094], [6.821, 0.568, 12.538], [6.303, 5.628, 18.55], [3.067, 3.464, 19.073], [8.808, 8.494, 17.957], [2.668, 5.63, 15.952], [10.45, 7.797, 13.85], [4.055, 7.544, 17.331], [8.747, 6.904, 14.219], [9.249, 0.786, 12.486], [1.412, 10.502, 16.165], [9.09, 7.327, 20.173], [8.873, 1.753, 14.197]]}, "run_times": ["melt and quench of 2 cells with the learned potential PET-MAD, 64 runs (164 atoms): 1,951 to 5,797 s each on 4 vCPUs (AMD EPYC, Intel Xeon).", "r²SCAN relaxation, 128 runs (164 atoms): 260 to 1,866 s each on 16 vCPUs (AMD EPYC, Intel Xeon).", "HSE06 single point, 4 runs (164 atoms): 632 to 1,075 s each on 16 vCPUs (AMD EPYC, Intel Xeon)."]}